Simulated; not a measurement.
{"formula": "Ba5Cd2Sb4O2", "space_group": "C2/m", "property": "surface energy and band edges", "of": {"face": "(2 0 -1)", "terminations": ["Sb, with BaSb at 0.60 Å beneath it as cut", "BaO, with Ba at 0.43 Å beneath it as cut"]}, "method": {"name": "r²SCAN+rVV10 on a slab", "program": "dft"}, "notes": ["The cut breaks 11.2 Ba–Sb (3.45 to 3.74 Å) and 2.2 Ba–O (2.54 Å) bonds per nm², besides 2.2 Ba–Cd (3.65 Å) contacts, for the two new faces together.", "The slab's two sides differ, so its energy and stress are their means, and any pair of numbers is in the order of the terminations.", "The slab is bare and stoichiometric. A learned potential (PET-OMat) chose its cut.", "The values leave out spin–orbit coupling."], "caution": "Some of these results are doubtful; see the notes after them.", "structure": {"cell": {"a": 17.197, "b": 4.945, "c": 12.218, "beta": 132.47}, "sites": [["Ba", "2a", 0, 0, 0], ["Ba", "4i", 0.0268, 0, 0.7043], ["Ba", "4i", 0.3021, 0, 0.6507], ["Cd", "4i", 0.2612, 0, 0.1239], ["Sb", "4i", 0.3649, 0, 0.0097], ["Sb", "4i", 0.3926, 0, 0.4348], ["O", "4i", 0.126, 0, 0.3062]], "relaxed_in": "r²SCAN+rVV10", "starting_structure": "a measured one from the Crystallography Open Database", "slab": {"atoms": 39, "thickness_A": 25.8, "surface_cell": {"a": 4.95, "b": 9.35, "gamma": 105.3}}}, "values": {"mean_surface_energy_J_per_m2": null, "ionisation_energy_eV": null, "electron_affinity_eV": null}, "ground_state": {"method": "r²SCAN+rVV10", "program": "dft", "energy_above_hull_meV_per_atom": 0, "magnetic_order": "none"}, "notes_on_the_results": {"notes": ["As cut, the slab seems to have an electric field inside, from a polar cut or from charge that passes between its sides, and it wasn't relaxed. Another termination of this face needn't have one. Such a field tilts a slab's levels, and makes its energy depend on its thickness. So its figures are unreliable, and none is given as a value.", "The remaining notes are on the crystal's structure and ground state.", "In r²SCAN+rVV10, a gap as narrow as this crystal's is often half the real one, or less."], "on_the_method": {"known_error": "None applies, since it gives no value."}}, "run_times": {"this_property": ["The learned potential PET-OMat, first guess at the structure, which DFT may not use (13 atoms): 8 s on 4 vCPUs (AMD EPYC).", "The learned potential PET-OMat, screening and relaxations of candidate slabs, 3 runs (at most 128 atoms): from 56 s (1 face) to 5.9 min (15 faces) on 16 vCPUs, summing to 8.3 min.", "r²SCAN+rVV10 single point, 17 runs: from 15 s (13 atoms, 144 k-points) to 9.9 min (78 atoms, 36 k-points, cell with vacuum) on 16 vCPUs, summing to 38 min.", "r²SCAN+rVV10 single point, 2 runs: 20 s (13 atoms, 72 k-points) and 59 s (26 atoms, 8 k-points, cell with vacuum) on 4 vCPUs (AMD EPYC).", "r²SCAN+rVV10 relaxation in a fixed cell, 7 runs (cell with vacuum): from 52 s (26 atoms, 15 k-points, 6 steps) to 8.0 min (78 atoms, 16 k-points, 8 steps) on 16 vCPUs (AMD EPYC), summing to 18 min.", "r²SCAN+rVV10 single point with band energies, 2 runs (cell with vacuum): 1.8 min (39 atoms, 36 k-points, bands at 26 k-points) and 5.1 min (104 atoms, 9 k-points, bands at 14 k-points) on 16 vCPUs (AMD EPYC).", "r²SCAN+rVV10 single point with band energies (13 atoms, 60 k-points, bands at 1 k-point): 13 s on 4 vCPUs (AMD EPYC).", "HSE06 single point with band energies (13 atoms, 60 k-points, bands at 1 k-point): 26 s on 32 vCPUs (AMD EPYC).", "HSE06 single point with band energies (13 atoms, 60 k-points, bands at 5 k-points): 32 s on 32 vCPUs (AMD EPYC).", "HSE06 single point, 2 runs (cell with vacuum): 97 s (26 atoms, 8 k-points) and 5.0 min (65 atoms, 4 k-points) on 16 vCPUs (AMD EPYC).", "Together these used 21 vCPU-hours.", "These runs were for 4 cuts of its faces together."]}}